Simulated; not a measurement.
{"formula": "NaPuO2", "space_group": "C2/c", "property": "electric field gradients and quadrupole couplings", "method": {"name": "r²SCAN+U (U = 1 eV on Pu)", "program": "dft", "known_error": "In our tests on 74 crystals, none a known magnet or with a U, 83 quadrupole couplings lay typically 10% from the measured ones, but small ones can be far off, and in four salts with nearly degenerate d orbitals Fe's Mössbauer splittings were mostly 1.6 to 3 times too large."}, "notes": ["The gradients are for atoms at rest. Vzz is the tensor's principal value of largest size. A coupling is the size of eQVzz/h, for the isotope's tabulated quadrupole moment Q (Stone, IAEA, INDC(NDS)-0833, 2021). A site's number counts its element's sites in the structure's order.", "Spin–orbit coupling is left out, which can move the gradients at and beside Pu. In our tests it moved some heavy elements' by next to nothing, and Bi's in Bi₂Se₃ by over half.", "The remaining notes are on the crystal's structure and ground state.", "With spin–orbit coupling a gap in r²SCAN+U is usually too narrow, so it needn't be nearer the real one than the gap without.", "r²SCAN+U can choose the wrong magnetic order, or give one to a crystal that really has none."], "caution": "Some of these results are doubtful; see the notes after them.", "structure": {"cell": {"a": 6.798, "b": 13.663, "c": 6.195, "beta": 122.97}, "sites": [["Na", "4e", 0, 0.069, 0.25], ["Na", "4e", 0, 0.3059, 0.25], ["Pu", "4e", 0, 0.5573, 0.25], ["Pu", "4e", 0, 0.817, 0.25], ["O", "8f", 0.2298, 0.4376, 0.208], ["O", "8f", 0.2472, 0.1877, 0.2104]], "relaxed_in": "r²SCAN+U (U = 1 eV on Pu)", "starting_structure": "a calculated one from the Open Quantum Materials Database"}, "values": {"sites": {"Na1": {"Vzz_1e21_V_per_m2": 1.45, "asymmetry": 0.04, "Vzz_axis": "at 85° to its shortest bond (to O)", "isotope": "23Na", "quadrupole_coupling_size_MHz": 3.63, "highest_NQR_line_MHz": 1.82}, "Na2": {"Vzz_1e21_V_per_m2": 1.39, "asymmetry": 0.17, "Vzz_axis": "at 87° to its shortest bond (to O)", "isotope": "23Na", "quadrupole_coupling_size_MHz": 3.5, "highest_NQR_line_MHz": 1.76}, "Pu1": {"Vzz_1e21_V_per_m2": null}, "Pu2": {"Vzz_1e21_V_per_m2": null}, "O1": {"Vzz_1e21_V_per_m2": -1.31, "asymmetry": 0.58, "isotope": "17O", "quadrupole_coupling_size_MHz": 0.808, "highest_NQR_line_MHz": 0.229}, "O2": {"Vzz_1e21_V_per_m2": 1.02, "asymmetry": 0.76, "isotope": "17O", "quadrupole_coupling_size_MHz": 0.631, "highest_NQR_line_MHz": 0.174}}}, "ground_state": {"method": "r²SCAN+U", "program": "dft", "energy_above_hull_meV_per_atom": 0, "magnetic_order": "ferromagnetic"}, "notes_on_the_results": {"notes": ["In 10²¹ V/m², Vzz comes out as +6.61 (asymmetry 0.75) at Pu1 and +30.6 (asymmetry 0.20) at Pu2. That isn't given as a value, since the f shell may be partly filled, and this calculation can't be relied on for which of its orbitals are filled.", "The gradients are those of the magnetic state, whose order, uneven filling of the orbitals or slight distortion can give a site a gradient or an asymmetry that the structure's symmetry forbids. Where it makes a site's atoms differ, the largest is given. Vzz runs from −1.31 to −1.20 at O1 and from +0.78 to +1.02 at O2. An NQR line leaves out the hyperfine field of that order, which would split it.", "The remaining notes are on the crystal's structure and ground state.", "The ground state's moments on plutonium are the spins alone, without the orbital moments that spin–orbit coupling brings. The real moments on plutonium, and their order, may be quite different, or they may vanish.", "The gap depends on the magnetic order: on the k-points of the final runs in r²SCAN+U, an order with opposed spins at +2.2 meV per Pu has a gap about 0.4 eV wider than the given order's.", "An order of the f orbitals shifts atoms by up to 0.03 Å, which is averaged out in the structure that is given.", "The electrons with a U may settle in several states, and this is the lowest that a search found in this cell."]}, "run_times": {"this_property": ["r²SCAN+U single point with electric field gradients (16 atoms, 192 k-points, spin-polarised): 70 s on 16 vCPUs (AMD EPYC)."]}}